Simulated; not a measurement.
{"formula": "Sc12Ni5Al", "space_group": "Immm", "property": "plasma frequency and Fermi velocity", "method": {"name": "r²SCAN", "program": "The DFT code and BoltzTraP2 26.3.1", "known_error": "In our tests on 28 metals, its plasma frequencies missed the measured ones by 13% in the median and were mostly too high, most of all in the magnets Fe and FeSn, at 1.7 and 2.6 times the measured."}, "notes": ["BoltzTraP2 interpolated the bands from 729 irreducible k-points. The sums over the Fermi surface are at 300 K, without spin–orbit coupling. The plasma frequency is Drude's, unscreened. All electrons are taken to have one mean free path λ, which isn't calculated. Correlations that make electrons heavier are left out."], "values": {"plasma_frequency_eV": 1.82, "rms_fermi_velocity_1e5_m_per_s": 1.65, "resistivity_times_mean_free_path_1e-16_ohm_m2": 27.5, "lowest_plasma_frequency_eV": 1.45, "highest_plasma_frequency_eV": 2.23, "resistivity_times_mean_free_path_along_best_axis_1e-16_ohm_m2": 21.1, "resistivity_times_mean_free_path_along_worst_axis_1e-16_ohm_m2": 37.4}, "structure": {"cell": {"a": 8.687, "b": 8.768, "c": 9.187}, "sites": [["Sc", "8l", 0, 0.1942, 0.2233], ["Sc", "8m", 0.299, 0, 0.325], ["Sc", "8n", 0.2862, 0.1836, 0], ["Ni", "2a", 0, 0, 0], ["Ni", "4g", 0, 0.3547, 0], ["Ni", "4j", 0.5, 0, 0.1275], ["Al", "2c", 0.5, 0.5, 0]], "relaxed_in": "r²SCAN", "starting_structure": "a calculated one from the Alexandria database"}, "ground_state": {"method": "r²SCAN", "program": "dft", "energy_above_hull_meV_per_atom": 4, "magnetic_order": "none"}, "notes_on_the_results": {"notes": ["The plasma frequency is 2.23 eV along b, 1.68 along a and 1.45 along c, with a root mean square of 1.82. On their own k-mesh, these sums have 0.90 states per eV and atom at the Fermi level.", "The resistivity times λ is 21.1 × 10⁻¹⁶ Ω m² along b, 28.6 along a and 37.4 along c, with a harmonic mean of 27.5."]}, "run_times": {"this_property": ["r²SCAN single point with band energies, 7 runs (18 atoms, 5×5×5 k-mesh): from 22 s (bands at 46 k-points) to 61 s (bands at 320 k-points) on 16 vCPUs (AMD EPYC), summing to 4.4 min.", "BoltzTraP2, band interpolation and Boltzmann transport, 4 runs (18 atoms, 10 bands): from 4 s (46 irreducible k-points) to 7 s (729 irreducible k-points) on 4 vCPUs (AMD EPYC), summing to 20 s.", "Together these used 72 vCPU-minutes."]}}